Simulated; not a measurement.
{"formula": "SrV3O8", "space_group": "C2/m", "property": "refractive index and optical absorption", "method": {"name": "r²SCAN+U by independent particles, moved to HSE06's gap, without excitons, local fields, phonons or spin–orbit coupling", "program": "dft", "known_error": "We have no test on magnets, and in our tests on 54 other crystals with direct gaps over 1.2 eV, it missed the refractive index measured below the gap by 3% on average."}, "notes": ["HSE06 can hold up moments and open a false gap in a compound that is really a metal, as many with one d electron or a mixed valence are.", "The onsets share the error of HSE06's gap. In our tests on seven magnetic oxides of Ti or V, HSE06's gap was 0.9 to 2.2 eV wider than the measured one.", "Coordinates of k are in the reciprocal axes of the conventional cell.", "The remaining notes are on the crystal's structure and ground state.", "r²SCAN+U can choose the wrong magnetic order, or give one to a crystal that really has none.", "A U can give moments to a compound with one d electron that really has none, as it does the metal SrVO₃, and VO₂, whose ions really pair."], "caution": "Some of these results are doubtful; see the notes after them.", "values": {"refractive_index_at_long_wavelengths": 2.06, "electronic_permittivity": 4.23, "refractive_index_at_589_nm": 2.13, "refractive_index_at_589_nm_by_polarisation": {"at 8° from c": 2.09, "along b": 2.14, "nearly perpendicular to the bc plane": 2.17}, "birefringence_at_long_wavelengths": 0.062, "birefringence_at_589_nm": 0.087, "abbe_number": null, "onset_of_direct_absorption_at_1_per_μm_eV": 2.75, "onset_above_band_gap_eV": 0.35, "onset_of_direct_absorption_at_10_per_μm_eV": 4.31, "direct_absorption_at_589_nm_per_μm": 0, "efficiency_of_an_ideal_solar_cell_0.5_μm_thick_by_direct_absorption_percent": 3.7}, "structure": {"cell": {"a": 8.429, "b": 5.587, "c": 7.197, "beta": 93.03}, "sites": [["Sr", "2a", 0, 0, 0], ["V", "2c", 0, 0, 0.5], ["V", "4i", 0.3689, 0, 0.7169], ["O", "4i", 0.2158, 0, 0.5473], ["O", "4i", 0.3, 0, 0.927], ["O", "8j", -0.0198, 0.2412, 0.697]], "relaxed_in": "r²SCAN+U (U = 1 eV on V)", "starting_structure": "a calculated one from the Open Quantum Materials Database"}, "ground_state": {"method": "r²SCAN+U", "program": "dft", "energy_above_hull_meV_per_atom": 10, "magnetic_order": "ferromagnetic", "kind_of_order_is_decided_in_this_method": false}, "notes_on_the_results": {"notes": ["Every transition is moved up by 1.53 eV, which makes the least direct gap 2.60 eV, as in HSE06. The band gap in HSE06 is 2.40 eV, and without phonons nothing is absorbed between the two.", "The transition across r²SCAN+U's least direct gap, at the zone-boundary point k = (0, 0, 0.5), is forbidden or nearly so: its Kane energy 2|p|²/m is under 0.01 eV. The first transition at that point whose mean Kane energy is 1 eV or more lies 1.92 eV higher.", "Some polarisation reaches 1 per μm at 2.68 eV, but from 3.27 to 3.83 eV none does, and only at 4.14 eV do they all. The first polarisation lies along b and the last nearly perpendicular to the ab plane, 90° apart. In between, the strongest absorption falls back to 0.00 per μm, at 3.43 eV.", "Up to 10 eV, the mean ε₂, smoothed, has peaks of 0.14 at 3.1 eV, 6.3 at 6.2 eV, 4.7 at 7.9 eV and 4.6 at 9.0 eV.", "The mean index rises by 0.0684 from 656 to 486 nm, for an Abbe number of 16.6, which doesn't count, since the crystal absorbs at or near those wavelengths.", "Sunlight (AM1.5G) offers 7.5 mA/cm² above the band gap of 2.40 eV, of which a film 500 nm thick on a mirror, with no reflection at its front, absorbs 1.9 by direct transitions. With only the radiative loss of a perfect absorber with that gap, a film's efficiency would be 3.7%. That is as uncertain as the absorption near the edge.", "The shift exceeds the gap that it corrects, so the strength of the absorption near the edge is uncertain. Where that absorption is strong, the index is uncertain too, even at long wavelengths. In a magnet one shift for all transitions is crude, and those within an ion's own shell, which colour many such crystals, are missing.", "A weaker band lies below the main absorption, and the onset at 1 per μm may be either's.", "The remaining notes are on the crystal's structure and ground state.", "The magnetic order is undecided, since the lowest states are too close to rank with confidence.", "The gap depends on the order: in r²SCAN+U and on the same k-points, another state, with opposed spins and no net moment, has a gap that is 0.17 eV wider."]}, "run_times": {"this_property": ["HSE06 single point with band energies (12 atoms, 48 k-points, bands at 5 k-points, spin-polarised): 27 s on 16 vCPUs (AMD EPYC).", "r²SCAN+U single point with independent-particle optics, 2 runs (12 atoms, 240 k-points, spin-polarised): 19 s (1 k-point for the optics, 36 empty bands) and 3.0 min (57 empty bands) on 16 vCPUs (AMD EPYC).", "Together these used 61 vCPU-minutes."]}}